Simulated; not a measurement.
{"formula": "Sc5Zr4Ag", "space_group": "P4/mmm", "property": "magnetic ground state among collinear orders", "method": {"name": "r²SCAN", "program": "dft", "known_error": "On metals with no moment on V to Ni or in an f shell in our tests, it told rightly whether a magnet has a net moment or is an antiferromagnet in 4 of 7, gave moments to 7 of 18 that have no magnetic order, and made weak magnets' moments several times too large. Its competing phases and elements may have used any of our builds. Put on one zero, their energies agreed within 0.13 meV per atom in nine of ten, but about one magnetic run in fifty ended in another state."}, "notes": ["The moments are spins alone, and a site's is that within a sphere whose radius is about 0.4 of its atom's shortest bond.", "A label such as Sc1 counts that element's sites, in the structure's order.", "The polarisation is averaged over about 0.1 eV."], "caution": "Some of these results are doubtful; see the notes after them.", "structure": {"cell": {"a": 3.226, "c": 22.099}, "sites": [["Sc", "1a", 0, 0, 0], ["Sc", "2g", 0, 0, 0.2066], ["Sc", "2g", 0, 0, 0.4125], ["Zr", "2h", 0.5, 0.5, 0.1036], ["Zr", "2h", 0.5, 0.5, 0.312], ["Ag", "1d", 0.5, 0.5, 0.5]], "relaxed_in": "r²SCAN", "starting_structure": "a calculated one from the Alexandria database"}, "values": {"magnetic_order": "ferrimagnetic", "kind_of_order_is_decided_in_this_method": false, "net_moment_μB_per_formula_unit": 0.11, "magnetisation_T": 0.006, "site_moments_μB": {"Sc1": -0.22, "Sc2": 0.19, "Sc3": -0.08, "Zr2": 0.05}, "spin_polarisation_at_fermi_level_percent": 12, "list_of_orders": [{"order": "spins opposed in all of the Sc1–Sc2 pairs at 4.57 Å and all of the Sc2–Sc2 pairs at 12.97 Å", "energy_meV_per_magnetic_atom": -0.5}, {"order": "the ground state's order (spins opposed in all of the Sc1–Sc2 pairs at 4.57 Å and none of the Sc2–Sc2 pairs at 12.97 Å)", "energy_meV_per_magnetic_atom": 0}, {"order": "no moments", "energy_meV_per_magnetic_atom": 5.1}]}, "ground_state": {"method": "r²SCAN", "program": "dft", "energy_above_hull_meV_per_atom": 55}, "notes_on_the_results": {"notes": ["Another order lies about as low in the rougher runs, and the net moment is small, so the kind of order isn't decided.", "By their coarse meshes of k-points, the list's energies can be several meV off.", "Spins are parallel out to 3.23 Å, and opposed in all of the Sc1–Sc2 pairs at 4.57 Å and in all at 5.59 Å. DFT often gives a metal weak moments that the real one lacks, so this one's may not be real.", "This is the lowest state found from 13 collinear starts. The list's distances and energies, per magnetic atom, are from rougher runs with fewer k-points, on the structure relaxed from parallel spins. With the two compared states relaxed and with the full k-points, none of them lies lower. Some spins of a parallel start turned over by themselves, so there is no relaxed parallel state to compare with. The atoms that count as magnetic here are 3/5 of the Sc."]}}